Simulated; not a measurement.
{"formula": "Co2Rh7", "space_group": "P-31m", "property": "magnetocrystalline anisotropy and orbital moments", "method": {"name": "r²SCAN with spin–orbit coupling, in the projected form, by second variation, summed by tetrahedra", "program": "dft", "known_error": "On 20 ferromagnetic metals in our tests, given their measured structures and orders, it had the measured easy direction for 16 and the anisotropy constant within a factor of two for 10, but another order can reverse its sign. r²SCAN has no unique form for spins that can tilt. On 60 random magnets with small cells, in the DFT code but with smearing, older PAW data and coarser k-meshes, the spin–orbit part in its multicollinear form, which we trust less, differed from the projected form's by a median of 21%, and had the other sign for 6. In the projected form, second variation came within 10% of self-consistent runs for 56 of the 58 of those that had both."}, "notes": ["The anisotropy is for 0 K, and includes the dipolar energy. We haven't tested the orbital moments against measurements.", "An element's sites are numbered as they come in the structure.", "The remaining notes are on the crystal's structure and ground state.", "r²SCAN puts the magnetic metals Cr, Fe and Co too low in energy beside many of their compounds, so one that has been made can seem unstable, most of all where that element is among its competing phases.", "r²SCAN can give a metal moments that are too large, or that the real one lacks, and can choose the wrong order."], "caution": "The crystal's structure or ground state is in some doubt; see the notes after the results.", "structure": {"cell": {"a": 4.608, "c": 6.499}, "sites": [["Co", "2c", "1/3", "2/3", 0], ["Rh", "1a", 0, 0, 0], ["Rh", "6k", 0.3346, 0, 0.3261]], "relaxed_in": "r²SCAN", "starting_structure": "a calculated one from the Alexandria database"}, "values": {"anisotropy_constant_MJ_per_m3": 1.06, "anisotropy_energy_meV_per_magnetic_atom": 0.4, "easy_axis": "c", "direction_is_clear_of_the_k_point_error": true, "orbital_moments_μB": {"spins along c": {"Co": 0.104, "Rh1": 0.066, "Rh2": 0.021}, "spins along [1 −1 0]": {"Co": 0.089, "Rh1": 0.047, "Rh2": 0.026}}}, "ground_state": {"method": "r²SCAN", "program": "dft", "energy_above_hull_meV_per_atom": 43, "magnetic_order": "antiferromagnetic"}, "notes_on_the_results": {"notes": ["In the calculated order, spins are parallel out to 5.32 Å, and opposed in all of the Co–Co pairs at 6.50 Å and in all at 7.02 Å. The real crystal's pattern can be another.", "Spin–orbit coupling is added to the collinear state by second variation. In r²SCAN the spin moments within atomic spheres are Co ±2.25, Rh1 ±0.77, Rh2 ±0.35 μB. The magnetic atoms are taken to be those of Co.", "The easy axis is c. Spins at right angles to it, along [1 −1 0], cost 0.395 meV per magnetic atom more, so K = 1.06 MJ/m³, to within about 0.07 from the k-points and how they are summed.", "In meV per magnetic atom, the energy along [1 −1 0] less that along c is made of +0.49 from spin–orbit coupling in second variation with smearing, +0.01 from removing the smearing and −0.11 from the dipolar fields between the atoms (without a sample's shape). Half the change in each element's spin–orbit energy is Co +0.19, Rh +0.28. That splits what two elements cause together equally between them, and would add up to the first part if second order were exact.", "Orbital moments are means over a site's atoms, projected on orthogonalised (Löwdin) atomic orbitals, in second variation, and positive where parallel to the atom's spin.", "The dipolar part is summed over the spin density of the run without spin–orbit coupling. It leaves out each atom's field on itself, taking an atom to be all the points that lie nearest to it.", "In its projected form, r²SCAN sees the spin density only along the direction that is being tested, so a tilt of the spins away from that direction has no exchange field.", "The finest k-mesh has 5,184 points. The directions' energies are summed on it by tetrahedra, which have no smearing but converge more slowly with the k-mesh. The density, the spin and orbital moments and the elements' shares have a Gaussian smearing of 0.1 eV. The PAW data and the cutoff, of 561 eV, are the defaults of the DFT code.", "The remaining notes are on the crystal's structure and ground state.", "The ground state leaves out spin–orbit coupling, which is strong on Rh, and can change or remove the moments, and with them the order and any gap."]}, "run_times": {"this_property": ["r²SCAN single point (18 atoms, 192 k-points, spin-polarised): 15 s on 8 vCPUs (Intel Xeon).", "NumPy and SciPy, dipolar sum over the spin density: 4 s on 8 vCPUs (Intel Xeon).", "r²SCAN single point with force-theorem magnetic anisotropy, continued from the converged state, 2 runs (18 atoms, 192 k-points, spin-polarised): 4.0 min (1,536-point k-mesh for the non-self-consistent bands) and 10 min (5,184-point k-mesh for the non-self-consistent bands) on 8 vCPUs (Intel Xeon).", "Together these used 1.9 vCPU-hours."]}}